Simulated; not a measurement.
{"formula": "CrRuIr6", "space_group": "P4/mmm", "property": "Mössbauer parameters", "of": {"nucleus": "193Ir"}, "method": {"name": "r²SCAN", "program": "dft", "known_error": "These runs use the DFT code's usual PAW data, as the ground state did."}, "notes": ["The hyperfine field rests on the calculated magnetic order, leaves out its orbital and dipolar parts, which can be as large, and isn't given as a value. It has hardly been tested at this nucleus, and may be several times off.", "Spin–orbit coupling is left out, which can move the gradients at and beside Ir. In our tests it moved some heavy elements' by next to nothing, and Bi's in Bi₂Se₃ by over half.", "The gradients are those of the magnetic state, whose order, uneven filling of the orbitals or slight distortion can give a site a gradient or an asymmetry that the structure's symmetry forbids.", "The remaining notes are on the crystal's structure and ground state.", "r²SCAN puts the magnetic metals Cr, Fe and Co too low in energy beside many of their compounds, so one that has been made can seem unstable, most of all where that element is among its competing phases.", "r²SCAN can give a metal moments that are too large, or that the real one lacks, and can choose the wrong order."], "caution": "Some of these results are doubtful; see the notes after them.", "structure": {"cell": {"a": 5.398, "c": 3.827}, "sites": [["Cr", "1a", 0, 0, 0], ["Ru", "1c", 0.5, 0.5, 0], ["Ir", "2f", 0, 0.5, 0], ["Ir", "4k", 0.2499, 0.2499, 0.5]], "relaxed_in": "r²SCAN", "starting_structure": "a calculated one from the Alexandria database"}, "values": {"sites": {"Ir1": {"isomer_shift_mm_per_s": 0.5, "quadrupole_splitting_mm_per_s": -0.51, "Vzz_1e21_V_per_m2": -3.28, "asymmetry": 0.11, "Vzz_axis": "along c", "contact_hyperfine_field_T": null}, "Ir2": {"isomer_shift_mm_per_s": 0.51, "quadrupole_splitting_mm_per_s": -0.32, "Vzz_1e21_V_per_m2": -2.04, "asymmetry": 0.07, "Vzz_axis": "at right angles to c", "contact_hyperfine_field_T": null}}, "mean_isomer_shift_mm_per_s": 0.51}, "ground_state": {"method": "r²SCAN", "program": "dft", "energy_above_hull_meV_per_atom": 19, "magnetic_order": "antiferromagnetic"}, "notes_on_the_results": {"notes": ["The parameters are for atoms at rest. Velocities are for the γ ray of 73 keV. The splitting has the sign of eQVzz, for the ground level's tabulated quadrupole moment Q of +751 mb (Stone, IAEA, INDC(NDS)-0833, 2021). A site's number counts its element's sites in the structure's order.", "At Ir1, a coarser mesh of k-points changes the quadrupole splitting by 0.03 mm/s.", "At Ir1 the calculation gives a contact hyperfine field of size 16.5 T.", "At Ir2, a coarser mesh of k-points changes the quadrupole splitting by 0.04 mm/s.", "At Ir2 the calculation gives a contact hyperfine field of zero.", "By Löwdin's projections in the DFT code, Ir1's d orbitals hold 7.86 electrons, and dxy + dx²−y² − (dxz + dyz)/2 − dz² is +0.03, with z along the axis of Vzz; Ir2's d orbitals hold 7.86 electrons, and dxy + dx²−y² − (dxz + dyz)/2 − dz² is +0.04, with z along the axis of Vzz. These counts move charge from anions to cations, so they compare only between sites with like neighbours, and to about 0.03 electron. A positive imbalance makes Vzz more positive, but uneven p orbitals, which aren't counted, often outweigh it.", "The isomer shift is against Ir metal, from the density at the nucleus by a straight line that is fitted to the measured shifts of 7 sites. So few sites make the known error itself unsure, and five of them are complex ions, which we calculated in salts of our own choice."]}, "run_times": {"this_property": ["r²SCAN single point with electric field gradients (16 atoms, 864 k-points, spin-polarised): 55 s on 16 vCPUs (Intel Xeon).", "r²SCAN single point with electric field gradients on a coarser k-mesh as a check (16 atoms, 392 k-points, spin-polarised): 3.3 min on 4 vCPUs (Intel Xeon).", "r²SCAN single point (16 atoms, 392 k-points, spin-polarised): 33 s on 16 vCPUs (AMD EPYC).", "Together these used 37 vCPU-minutes."]}}